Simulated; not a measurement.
{"formula": "AuCr3O8", "space_group": "C2/m", "property": "Bader charges", "method": {"name": "r²SCAN+U (U = 1 eV on Cr), with Bader's analysis of the density", "program": "our DFT code", "known_error": "In our tests on over 100 crystals, our DFT code's and VASP's mean charges of an element differed by 0.01 e in the median, and by about 0.3 e at most, in perchlorates, where our DFT code's match a calculation with all the electrons."}, "notes": ["Sites are numbered by element in the order of the structure's list, and are given only where an element's atoms differ by 0.05 e or more.", "A Bader charge is not an oxidation state: in a salt it's usually smaller, and in an alloy it also counts how the atoms share the space.", "Our own script averages the atoms' charges, and gives any maximum of the density on a bond between two like atoms of a non-metal or metalloid to those atoms.", "The values leave out spin–orbit coupling.", "The remaining notes are on the crystal's structure and ground state.", "In our tests on oxides, the gap in r²SCAN with a U missed measured ones by 0.5 eV on average, and was about as often too wide as too narrow.", "With spin–orbit coupling a gap in r²SCAN+U is usually too narrow, so it needn't be nearer the real one than the gap without.", "r²SCAN+U can choose the wrong magnetic order, or give one to a crystal that really has none."], "values": {"mean_charges_e": {"Au": 0.75, "Cr": 2.14, "O": -0.9}, "charges_of_unlike_sites_e": {"Cr1": 2.0, "Cr2": 2.21, "O1": -0.89, "O2": -0.83, "O3": -0.93}, "mean_basin_volumes_Å3": {"Au": 27.4, "Cr": 7.4, "O": 15.3}}, "structure": {"cell": {"a": 8.612, "b": 5.435, "c": 7.961, "beta": 99.88}, "sites": [["Au", "2a", 0, 0, 0], ["Cr", "2c", 0, 0, 0.5], ["Cr", "4i", 0.3262, 0, 0.3013], ["O", "4i", 0.2108, 0, 0.4432], ["O", "4i", 0.2243, 0, 0.1069], ["O", "8j", 0.0609, 0.2509, 0.6744]], "relaxed_in": "r²SCAN+U (U = 1 eV on Cr)", "starting_structure": "a calculated one from the Materials Project"}, "ground_state": {"method": "r²SCAN+U", "program": "our DFT code", "energy_above_hull_meV_per_atom": 60, "magnetic_order": "antiferromagnetic"}, "notes_on_the_results": {"notes": ["The basins leave out 6% of the cell, where the density is under 0.001 electrons per bohr³."]}, "run_times": {"this_property": ["Our DFT code, r²SCAN+U single point with Bader charges (24 atoms, 120 k-points, spin-polarised): 42 s on 16 vCPUs (AMD EPYC)."]}}